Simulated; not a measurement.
{"formula": "Ba3CaPt2", "space_group": "C2/m", "property": "electric field gradients and quadrupole couplings", "method": {"name": "r²SCAN+rVV10", "program": "dft", "known_error": "These runs use's own PAW data, which differ from the ground state's."}, "notes": ["The gradients are for atoms at rest. Vzz is the tensor's principal value of largest size. A coupling is the size of eQVzz/h, for the isotope's tabulated quadrupole moment Q (Stone, IAEA, INDC(NDS)-0833, 2021). A site's number counts its element's sites in the structure's order.", "Spin–orbit coupling is left out, which can move the gradients at and beside Pt. In our tests it moved some heavy elements' by next to nothing, and Bi's in Bi₂Se₃ by over half."], "caution": "Some of these results are doubtful; see the notes after them.", "structure": {"cell": {"a": 19.038, "b": 4.483, "c": 14.512, "beta": 127.58}, "sites": [["Ba", "4i", 0.0622, 0, 0.199], ["Ba", "4i", 0.1791, 0, 0.553], ["Ba", "4i", 0.311, 0, 0.9475], ["Ca", "4i", 0.4421, 0, 0.2962], ["Pt", "4i", 0.1214, 0, 0.8628], ["Pt", "4i", 0.3755, 0, 0.6233]], "relaxed_in": "r²SCAN+rVV10", "starting_structure": "a calculated one from the Alexandria database"}, "values": {"sites": {"Ba1": {"Vzz_1e21_V_per_m2": 0.96, "asymmetry": 0.34, "isotope": "137Ba", "quadrupole_coupling_size_MHz": 5.48, "highest_NQR_line_MHz": 2.79}, "Ba2": {"Vzz_1e21_V_per_m2": -2.18, "asymmetry": 0.67, "isotope": "137Ba", "quadrupole_coupling_size_MHz": 12.4, "highest_NQR_line_MHz": 6.66}, "Ba3": {"Vzz_1e21_V_per_m2": 2.12, "asymmetry": 0.09, "isotope": "137Ba", "quadrupole_coupling_size_MHz": 12.1, "highest_NQR_line_MHz": 6.05}, "Ca": {"Vzz_1e21_V_per_m2": 1.11, "asymmetry": 0.08, "isotope": "43Ca", "quadrupole_coupling_size_MHz": 1.09, "highest_NQR_line_MHz": 0.234}, "Pt1": {"Vzz_1e21_V_per_m2": 9.41, "asymmetry": 0.28, "Vzz_axis": "towards a neighbouring Ba"}, "Pt2": {"Vzz_1e21_V_per_m2": -9.44, "asymmetry": 0.45, "Vzz_axis": "along its bonds to Ba and Ca"}}}, "ground_state": {"method": "r²SCAN+rVV10", "program": "dft", "energy_above_hull_meV_per_atom": 49, "magnetic_order": "none"}, "notes_on_the_results": {"notes": ["By Löwdin's projections in the DFT code, Pt1's d orbitals hold 9.21 electrons, and dxy + dx²−y² − (dxz + dyz)/2 − dz² is +0.03, with z along the axis of Vzz; Pt2's d orbitals hold 9.21 electrons, and dxy + dx²−y² − (dxz + dyz)/2 − dz² is −0.02, with z along the axis of Vzz. These counts move charge from anions to cations, so they compare only between sites with like neighbours, and to about 0.03 electron. A positive imbalance makes Vzz more positive, but uneven p orbitals, which aren't counted, often outweigh it.", "The gradient at Pt1 and Pt2 is what is left of large parts that cancel.", "At Ba1, Ba2, Ba3 and Ca, a coarser mesh of k-points may change the gradient by up to a quarter, or by 0.04 × 10²¹ V/m² where it is small.", "We haven't compared a gradient at Pt1 and Pt2 with measurement, so the known error doesn't cover it."]}, "run_times": {"this_property": ["r²SCAN+rVV10 single point with electric field gradients (12 atoms, 450 k-points): 82 s on 16 vCPUs (Intel Xeon).", "r²SCAN+rVV10 single point with electric field gradients on a coarser k-mesh as a check (12 atoms, 225 k-points): 1.7 min on 4 vCPUs (Intel Xeon).", "r²SCAN+rVV10 single point (12 atoms, 225 k-points): 40 s on 16 vCPUs (AMD EPYC).", "Together these used 39 vCPU-minutes."]}}